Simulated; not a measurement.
{"formula": "Zr2Se3S3", "space_group": "Pm", "property": "orbital make-up of the electronic states", "method": {"name": "r²SCAN+rVV10, with Löwdin's projections of the states", "program": "our DFT code", "known_error": "In our tests on 61 crystals, our DFT code and VASP agreed within 0.05 eV on a centre and 1 point on a share nine times in ten, but another choice of orbitals often changes a share by 10 to 60% of itself, and typically moves a centre by 0.1 eV, or by 0.3 for an early metal's d and 0.7 for a metal's p."}, "notes": ["Our DFT code projects the states on free atoms' orbitals, made orthogonal by Löwdin's method, and our own script averages over energy, so counts and shares are approximate.", "A shell's centre is the mean energy of the middle 80% of its filled states, over all its element's atoms, and its marks are the means around their 10% and 90% points. Its count includes its share of the bonds, so a formally empty shell has one too.", "Energies are from the valence-band top, and states are counted down to −17 eV. A shell may have gaps between its marks, so its centre is a mean and needn't be a level. Weight in a distant band can pull a mark far out, and the centre too.", "The shares of the highest filled and the lowest empty state are means over any states that are degenerate with them. Those within 0.3 eV can differ, since a flatter band nearby can outweigh that state.", "The rest of the states lies in shells that aren't named, such as most elements' outer s, or in no orbital, as between the atoms. Most metals' empty p shells aren't projected on, so their neighbours' counts and shares take in part of that weight.", "These states are calculated without spin–orbit coupling, which would split Se 4p."], "caution": "The crystal's structure or ground state is in some doubt; see the notes after the results.", "structure": {"cell": {"a": 5.344, "b": 3.707, "c": 9.338, "beta": 97.82}, "sites": [["Zr", "1a", 0, 0, 0], ["Zr", "1b", 0.4259, 0.5, 0.6782], ["Se", "1a", 0.1746, 0, 0.495], ["Se", "1a", 0.4753, 0, 0.8962], ["Se", "1b", 0.9498, 0.5, 0.7826], ["S", "1a", 0.5941, 0, 0.5193], ["S", "1b", 0.2358, 0.5, 0.1633], ["S", "1b", 0.8482, 0.5, 0.1671]], "relaxed_in": "r²SCAN+rVV10", "starting_structure": "a calculated one from the Materials Project"}, "values": {"filled_shells": {"Zr 4d": {"electrons_per_atom": 2.8, "centre_eV": null, "lower_mark_eV": null, "upper_mark_eV": -1.1}, "Se 4p": {"electrons_per_atom": 4.4, "centre_eV": -2.75, "lower_mark_eV": -5.1, "upper_mark_eV": -1.0}, "S 3p": {"electrons_per_atom": 4.3, "centre_eV": -3.64, "lower_mark_eV": -6.5, "upper_mark_eV": -1.3}}, "shares_within_0.3_eV_of_the_valence_band_top_percent": {"Se 4p": 74, "Zr 4d": 13, "S 3p": 12, "the rest": 2}, "shares_within_0.3_eV_of_the_conduction_band_bottom_percent": {"Zr 4d": 45, "S 3p": 24, "Se 4p": 21, "the rest": 10}, "shares_of_the_highest_filled_state_percent": {"Se 4p": 83, "Zr 4d": 8, "S 3p": 7, "the rest": 1}, "shares_of_the_lowest_empty_state_percent": {"Zr 4d": 77, "S 3p": 10, "Se 4p": 3, "the rest": 10}}, "ground_state": {"method": "r²SCAN+rVV10", "program": "our DFT code", "energy_above_hull_meV_per_atom": 50, "magnetic_order": "none"}, "notes_on_the_results": {"notes": ["Part of Zr 4d lies far down, among the s bands, which pull its lower mark down to −10.1 eV, and can pull its centre too, which comes out at −3.26 eV, so neither is given as a value.", "The remaining notes are on the crystal's structure and ground state.", "At its size, the gap in r²SCAN+rVV10 is typically 20 to 40% too narrow, by our tests, and can be under half the real one."]}, "run_times": {"this_property": ["Our DFT code, r²SCAN+rVV10 single point with density of states (8 atoms, 192 k-points, 990-point k-mesh for the density of states): 38 s on 16 vCPUs (AMD EPYC)."]}}